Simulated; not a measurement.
{"subject": "A step of wet etching: the Si–Cl bond of Si(OSiH₃)₃–Cl, attacked in water by HF₂⁻, with 3 further water molecules", "context": "The cluster is a free molecule that stands for one site of SiO₂ with leftover Cl, with no lattice to hold it. The etchant is met in buffered and dilute HF. Clusters and etchants are crossed systematically, so this needn't be a workable etch, and one step's rate isn't a film's etch rate.", "cluster_smiles": "[SiH3]O[Si:1](O[SiH3])(O[SiH3])[Cl:2]", "etchant_smiles": "[F-:3].F", "numbered_atoms": "1 is the centre, 2 leaves it, and 3 or an atom like it attacks. Protons on N, O, S and halogens are free to move, so the names are of the starting forms.", "total_charge": -1, "method": {"search": "A learned potential (OrbMol-v2), with a correction for the solvent that we fitted to DFT, searched at random for the complexes, intermediates and saddles, with protons passing directly or by way of the other molecules. It kept only paths on which the named etchant breaks the named bond, though a water may bind the centre too, and which leave the cluster's other bonds whole. So an attack by another of the molecules, on another bond or on a capping group may be faster. Most of that search ran on a quicker network that we taught to copy the potential, which then refined the lowest. All structures are closed shells, so no path by way of radicals, or of the solid's own electrons and holes, was searched.", "structures_and_vibrations": "B3LYP-D4 in PySCF, in a C-PCM continuum of water with SMD's radii (but at least 2 Å for metals), then converged the lowest candidates, followed each saddle downhill to both its ends by relaxations in short steps, and gave the vibrations, by differences of its forces. Its basis is def2-SVP on H to F, and def2-TZVP on heavier atoms without the main groups' f functions, with diffuse functions on N, chalcogens and halogens. Every structure, vibration and energy here is from DFT or beyond. ", "energies": "Final energies are single points by PySCF, in the def2-TZVPD basis with density fitting, in SMD's continuum of water at 25 °C, with SMD18's radii for Br and I and at least 2 Å for each metal. Elements past Kr have def2's scalar-relativistic core potentials, and there is no other relativity, no spin–orbit coupling and no counterpoise correction. The second continuum is C-PCM, with 1.2 times the van der Waals radii (1.32 Å for H, and at least 2.4 Å for metals) and no surface tensions. The values in a vacuum are on the same structures. There most ions with two or more negative charges don't bind their last electrons, which only the basis holds in. CCSD(T) is a composite estimate of its basis limit in a vacuum, with ωB97M-V's solvation energy added: Hartree–Fock in quadruple zeta, MP2's correlation extrapolated from triple and quadruple zeta (both by PySCF), and Psi4's DLPNO-CCSD(T) less its local MP2 in triple zeta, with its normal cut-offs, but for a tight one on pairs and looser ones on triples. The bases are jun-cc-pV(n+d)Z for H, B to F and Al to Cl, cc-pwCVnZ for the d block, and aug-cc-pwCVnZ less its highest diffuse shell for the heavier p block, with core potentials from Cu on. The d block's outer cores and the heavier p block's d shells are correlated, and other cores are frozen. On 14 small reactions of ours, the local approximation was 0.014 eV (0.6% of their mean size) from canonical CCSD(T) on average, and at most 0.04 eV (3%), and bound every complex a little too weakly.", "charges_and_bond_orders": "Charges, Wiberg's bond orders (both in intrinsic atomic orbitals) and frontier levels are ωB97M-V's in SMD. Atoms are numbered by their lines in that point's own structure, and angles are in degrees.", "free_energies": "A free energy adds to each method's energy the zero-point and thermal terms of a rigid rotor and harmonic oscillator, with Grimme's free-rotor entropy for soft modes, at 1 mol/L. Each state is the lowest arrangement that was found for it, with no symmetry number or entropy of conformers, so values are for one bond. Changes of conformer and of hydrogen bonds, the moves of protons away from an intermediate's centre or within the reactants' and products' complexes, and a metal's uptake of water are all taken to be fast.", "barriers_and_rates": "The barrier is the largest rise in free energy along the path, from the separate reactants, their complex, or any intermediate that is reached before that rise's top. B3LYP-D4, with estimated thermal terms, judges which minima off the path are so reached. But where such a minimum seemed deep enough to raise the barrier, and its way in lay within about 30 kJ/mol of that top, ωB97M-V at 25 °C settles it for all methods. Every method's barrier is along the path that is lowest by ωB97M-V, which needn't be its own lowest. Rates are Eyring's, with no tunnelling or recrossing. The continuum is that of pure water at 25 °C at every temperature, which is a rough stand-in for a hot or concentrated bath, and its own entropy is counted in the energy. Bringing molecules together costs a gas's entropy here, so a barrier from the separate reactants probably grows too fast with temperature, by roughly 15 kJ/mol in 100 K, and these rates give no reliable activation energy."}, "known_errors": "These calculations missed their check against measurements, in every method. On 31 measured rates of molecules in water, ωB97M-V's barriers are 13 kJ/mol (17%) off on average, which is over a hundredfold in rate. It orders 49 of 53 clearly different pairs of molecules' rates rightly, but its differences are about as far off as the measured ones are large. Against 19 etch rates of Si, Ge and their compounds, each taken as one site's barrier, it's 27 kJ/mol (30%) off, and orders only 16 of 21 clear pairs rightly, so it doesn't predict selectivities. Its 22 activation energies are 30 kJ/mol (51%) too low on average. No molecule tested an oxidation, fluoride's attack on Si, or any bond of Si or Ge but Si–O, and nothing tested HfO₂, ZrO₂, a low-k film or any III–V compound but AlN. In our own tests, three new searches in place of the one, with an earlier and less thorough way of following them up, moved 102 barriers by 4 kJ/mol (6%) on average, 13 of them by over 10, and by at most 26. Converging and vibrating the structures again in a triple-zeta basis on every atom moved 21 smaller cases' barriers by 1.2 kJ/mol (1.4%) on average, and by at most 4. The forces leave out the grid's response. Adding it, on a finer grid, moved 34 structures' free energies by 0.3 kJ/mol on average (0.4% of a typical barrier), and by at most 3.", "separate_reactants": {"about": "The zero of every level is the cluster alone at 1 mol/L, and the etchant together with its waters at 1 mol/L, each in the continuum. The etchant's waters are arranged as in a further search, for forms with fewer hydrogen bonds, whose softer vibrations lower the free energy. ", "cluster": {"centre": "Si3", "centre's_charge": 1.79, "centre's_neighbours": [{"atoms": "Si3–Cl4", "group": "Cl, which leaves", "length_ang": 2.071, "bond_order": 0.84, "charge": -0.37, "hydrogen_bonds_accepted": 0}, {"atoms": "Si3–O2", "group": "O(Si)", "length_ang": 1.607, "bond_order": 0.74, "charge": -1.01, "hydrogen_bonds_accepted": 0, "angle_from_the_leaving_atom": 108}, {"atoms": "Si3–O5", "group": "O(Si)", "length_ang": 1.607, "bond_order": 0.75, "charge": -1.01, "hydrogen_bonds_accepted": 0, "angle_from_the_leaving_atom": 108}, {"atoms": "Si3–O7", "group": "O(Si)", "length_ang": 1.606, "bond_order": 0.75, "charge": -1.01, "hydrogen_bonds_accepted": 0, "angle_from_the_leaving_atom": 109}], "highest_filled_eV": -11.166, "lowest_empty_eV": 0.632, "imaginary_modes_counted_as_real_per_cm": ["17i", "7i"]}, "etchant_with_its_waters": {"molecules": "HF₂⁻ + 3 H₂O", "highest_filled_eV": -11.33, "imaginary_modes_counted_as_real_per_cm": ["52i"]}}, "mechanism": "associative: the centre takes a new group, and the bond breaks afterwards", "lowest_path_found": [{"point": "the reactants' complex", "molecules": "Si₄H₉O₃Cl + HF₂⁻ + 3 H₂O", "free_energy_at_25_C_kJ_per_mol": {"ωB97M-V": 46.1, "PBE0-D3(BJ)": 47.4, "r²SCAN-D4": 39.6, "LC-ωPBE-D3(BJ)": 50.6, "ωB97M-V in C-PCM": 47.5}, "energy_without_thermal_terms_by_ωB97M-V_kJ_per_mol": -34.2, "centre": "Si3", "centre's_charge": 1.78, "centre's_neighbours": [{"atoms": "Si3–Cl8", "group": "Cl, which leaves", "length_ang": 2.072, "bond_order": 0.84, "charge": -0.37, "hydrogen_bonds_accepted": 0}, {"atoms": "Si3–O2", "group": "O(Si)", "length_ang": 1.618, "bond_order": 0.73, "charge": -1.0, "hydrogen_bonds_accepted": 1, "angle_from_the_leaving_atom": 108}, {"atoms": "Si3–O4", "group": "O(Si)", "length_ang": 1.604, "bond_order": 0.75, "charge": -1.01, "hydrogen_bonds_accepted": 0, "angle_from_the_leaving_atom": 108}, {"atoms": "Si3–O6", "group": "O(Si)", "length_ang": 1.598, "bond_order": 0.76, "charge": -1.0, "hydrogen_bonds_accepted": 0, "angle_from_the_leaving_atom": 109}]}, {"point": "saddle 1", "what": "Between the two ends of its descents, Si3–F10 forms.", "unstable_mode_per_cm": "112i", "that_mode_mostly_changes": ["Si3–F10"], "free_energy_at_25_C_kJ_per_mol": {"ωB97M-V": 49.0, "PBE0-D3(BJ)": 57.5, "r²SCAN-D4": 43.8, "LC-ωPBE-D3(BJ)": 59.5, "ωB97M-V in C-PCM": 44.9}, "energy_without_thermal_terms_by_ωB97M-V_kJ_per_mol": -41.1, "centre": "Si3", "centre's_charge": 1.77, "centre's_neighbours": [{"atoms": "Si3–Cl8", "group": "Cl, which leaves", "length_ang": 2.137, "bond_order": 0.74, "charge": -0.43, "hydrogen_bonds_accepted": 0}, {"atoms": "Si3–O2", "group": "O(Si)", "length_ang": 1.619, "bond_order": 0.74, "charge": -1.01, "hydrogen_bonds_accepted": 0, "angle_from_the_leaving_atom": 100}, {"atoms": "Si3–O4", "group": "O(Si)", "length_ang": 1.619, "bond_order": 0.74, "charge": -1.0, "hydrogen_bonds_accepted": 0, "angle_from_the_leaving_atom": 99}, {"atoms": "Si3–O6", "group": "O(Si)", "length_ang": 1.617, "bond_order": 0.73, "charge": -1.01, "hydrogen_bonds_accepted": 0, "angle_from_the_leaving_atom": 101}, {"atoms": "Si3–F10", "group": "F", "length_ang": 2.349, "bond_order": 0.14, "charge": -0.64, "hydrogen_bonds_accepted": 2, "angle_from_the_leaving_atom": 178}]}, {"point": "intermediate 1", "what": "an adduct", "molecules": "Si₄H₉O₃ClF⁻ + HF + 3 H₂O", "free_energy_at_25_C_kJ_per_mol": {"ωB97M-V": 18.0, "PBE0-D3(BJ)": 25.6, "r²SCAN-D4": 15.5, "LC-ωPBE-D3(BJ)": 29.7, "ωB97M-V in C-PCM": 9.5}, "energy_without_thermal_terms_by_ωB97M-V_kJ_per_mol": -69.1, "centre": "Si3", "centre's_charge": 1.81, "centre's_neighbours": [{"atoms": "Si3–Cl8", "group": "Cl, which leaves", "length_ang": 2.391, "bond_order": 0.49, "charge": -0.59, "hydrogen_bonds_accepted": 0}, {"atoms": "Si3–O2", "group": "O(Si)", "length_ang": 1.634, "bond_order": 0.72, "charge": -1.01, "hydrogen_bonds_accepted": 0, "angle_from_the_leaving_atom": 89}, {"atoms": "Si3–O4", "group": "O(Si)", "length_ang": 1.64, "bond_order": 0.71, "charge": -1.01, "hydrogen_bonds_accepted": 0, "angle_from_the_leaving_atom": 88}, {"atoms": "Si3–O6", "group": "O(Si)", "length_ang": 1.655, "bond_order": 0.68, "charge": -1.0, "hydrogen_bonds_accepted": 1, "angle_from_the_leaving_atom": 87}, {"atoms": "Si3–F9", "group": "F", "length_ang": 1.735, "bond_order": 0.46, "charge": -0.6, "hydrogen_bonds_accepted": 1, "angle_from_the_leaving_atom": 179}]}, {"point": "saddle 2", "what": "Between the two ends of its descents, Si3–Cl8 breaks.", "unstable_mode_per_cm": "86i", "that_mode_mostly_changes": ["Si3–Cl8"], "free_energy_at_25_C_kJ_per_mol": {"ωB97M-V": 26.9, "PBE0-D3(BJ)": 33.7, "r²SCAN-D4": 26.1, "LC-ωPBE-D3(BJ)": 41.2, "ωB97M-V in C-PCM": 14.8}, "energy_without_thermal_terms_by_ωB97M-V_kJ_per_mol": -57.7, "centre": "Si3", "centre's_charge": 1.88, "centre's_neighbours": [{"atoms": "Si3–Cl8", "group": "Cl, which leaves", "length_ang": 2.689, "bond_order": 0.3, "charge": -0.73, "hydrogen_bonds_accepted": 0}, {"atoms": "Si3–O2", "group": "O(Si)", "length_ang": 1.621, "bond_order": 0.74, "charge": -1.0, "hydrogen_bonds_accepted": 0, "angle_from_the_leaving_atom": 84}, {"atoms": "Si3–O4", "group": "O(Si)", "length_ang": 1.62, "bond_order": 0.74, "charge": -1.0, "hydrogen_bonds_accepted": 0, "angle_from_the_leaving_atom": 84}, {"atoms": "Si3–O6", "group": "O(Si)", "length_ang": 1.632, "bond_order": 0.71, "charge": -1.0, "hydrogen_bonds_accepted": 1, "angle_from_the_leaving_atom": 83}, {"atoms": "Si3–F9", "group": "F", "length_ang": 1.685, "bond_order": 0.51, "charge": -0.59, "hydrogen_bonds_accepted": 1, "angle_from_the_leaving_atom": 179}]}, {"point": "the products' complex", "molecules": "Si₄H₉O₃F + Cl⁻ + HF + 3 H₂O", "free_energy_at_25_C_kJ_per_mol": {"ωB97M-V": -36.5, "PBE0-D3(BJ)": -29.5, "r²SCAN-D4": -39.4, "LC-ωPBE-D3(BJ)": -22.7, "ωB97M-V in C-PCM": -44.9}, "energy_without_thermal_terms_by_ωB97M-V_kJ_per_mol": -123.2, "centre": "Si3", "centre's_charge": 2.0, "centre's_neighbours": [{"atoms": "Si3–Cl8", "group": "Cl, which leaves", "length_ang": 3.55, "bond_order": 0.03, "charge": -0.72, "hydrogen_bonds_accepted": 2}, {"atoms": "Si3–O2", "group": "O(Si)", "length_ang": 1.604, "bond_order": 0.76, "charge": -1.01, "hydrogen_bonds_accepted": 0}, {"atoms": "Si3–O4", "group": "O(Si)", "length_ang": 1.608, "bond_order": 0.75, "charge": -1.02, "hydrogen_bonds_accepted": 0}, {"atoms": "Si3–O6", "group": "O(Si)", "length_ang": 1.607, "bond_order": 0.75, "charge": -1.01, "hydrogen_bonds_accepted": 0}, {"atoms": "Si3–F9", "group": "F", "length_ang": 1.614, "bond_order": 0.61, "charge": -0.59, "hydrogen_bonds_accepted": 0}]}], "barrier": {"at_25_C_kJ_per_mol": {"ωB97M-V": 49.0, "PBE0-D3(BJ)": 57.5, "r²SCAN-D4": 43.8, "LC-ωPBE-D3(BJ)": 59.5, "ωB97M-V in C-PCM": 47.5}, "range_over_the_methods_kJ_per_mol": 15.7, "that_range_as_percent_of_ωB97M-V's_barrier": 32, "by_ωB97M-V_it_runs": "from the separate reactants to saddle 1", "its_parts_by_ωB97M-V_kJ_per_mol": {"energy_in_a_vacuum": -95.2, "the_continuum": 54.2, "zero_point_energy": 16.2, "thermal_enthalpy": -8.7, "minus_T_times_entropy": 82.6}, "the_same_rise_by_the_structures'_B3LYP-D4_kJ_per_mol": 64.5}, "rates": [{"celsius": 25, "barrier_by_ωB97M-V_kJ_per_mol": 49.0, "log10_of_the_rate_per_second_with_1_mol_per_L_of_etchant": {"ωB97M-V": 4.2, "PBE0-D3(BJ)": 2.7, "r²SCAN-D4": 5.1, "LC-ωPBE-D3(BJ)": 2.4, "ωB97M-V in C-PCM": 4.5}, "log10_of_the_dilute_rate_constant_from_the_separate_reactants_by_ωB97M-V_L_per_mol_s": 4.2}, {"celsius": 80, "barrier_by_ωB97M-V_kJ_per_mol": 62.9, "log10_of_the_rate_per_second_with_1_mol_per_L_of_etchant": {"ωB97M-V": 3.6, "PBE0-D3(BJ)": 2.3, "r²SCAN-D4": 4.3, "LC-ωPBE-D3(BJ)": 2.0, "ωB97M-V in C-PCM": 3.9}}], "another_path": {"mechanism": "direct: no adduct of the new group was found to lie on the path", "points": ["the reactants' complex", {"point": "saddle 3", "what": "Between the two ends of its descents, Si3–F10 forms and Si3–Cl8 breaks.", "unstable_mode_per_cm": "139i", "that_mode_mostly_changes": ["Si3–F10"], "free_energy_at_25_C_kJ_per_mol": {"ωB97M-V": 58.1, "PBE0-D3(BJ)": 65.4, "r²SCAN-D4": 51.0, "LC-ωPBE-D3(BJ)": 68.5, "ωB97M-V in C-PCM": 56.8}, "energy_without_thermal_terms_by_ωB97M-V_kJ_per_mol": -32.1, "centre": "Si3", "centre's_charge": 1.77, "centre's_neighbours": [{"atoms": "Si3–Cl8", "group": "Cl, which leaves", "length_ang": 2.144, "bond_order": 0.73, "charge": -0.43, "hydrogen_bonds_accepted": 0}, {"atoms": "Si3–O2", "group": "O(Si)", "length_ang": 1.612, "bond_order": 0.74, "charge": -1.0, "hydrogen_bonds_accepted": 0, "angle_from_the_leaving_atom": 101}, {"atoms": "Si3–O4", "group": "O(Si)", "length_ang": 1.616, "bond_order": 0.75, "charge": -1.0, "hydrogen_bonds_accepted": 0, "angle_from_the_leaving_atom": 100}, {"atoms": "Si3–O6", "group": "O(Si)", "length_ang": 1.614, "bond_order": 0.73, "charge": -1.01, "hydrogen_bonds_accepted": 0, "angle_from_the_leaving_atom": 101}, {"atoms": "Si3–F10", "group": "F", "length_ang": 2.399, "bond_order": 0.14, "charge": -0.66, "hydrogen_bonds_accepted": 2, "angle_from_the_leaving_atom": 178}]}, "the products' complex"], "barrier_at_25_C_kJ_per_mol": {"ωB97M-V": 58.1, "PBE0-D3(BJ)": 65.4, "r²SCAN-D4": 51.0, "LC-ωPBE-D3(BJ)": 68.5, "ωB97M-V in C-PCM": 56.8}}, "net_reaction": {"about": "That bond's reaction with the neutral reagent, between separate molecules in the continuum with no explicit water, each at 1 mol/L but for water, which is pure. Against eight measured equilibria, ωB97M-V's net reactions are 28 kJ/mol (109%) too favourable for the four in which HF replaces a borate's OH, and 6 (47%) off on average for the rest. Against the NBS tables (Wagman et al., J. Phys. Chem. Ref. Data 11, Suppl. 2, 1982), ωB97M-V in SMD hydrates a lone HF 14 kJ/mol (43%) too weakly, and a water 4 kJ/mol (16%) too strongly, which by itself makes the side with HF too high.", "smiles": "F + [SiH3]O[Si](Cl)(O[SiH3])O[SiH3] >> Cl + F[Si](O[SiH3])(O[SiH3])O[SiH3]", "free_energy_at_25_C_kJ_per_mol": {"ωB97M-V": -41.6, "PBE0-D3(BJ)": -35.3, "r²SCAN-D4": -44.4, "LC-ωPBE-D3(BJ)": -37.8, "CCSD(T)": -42.4, "ωB97M-V in C-PCM": -45.1}, "energy_without_thermal_terms_by_ωB97M-V_kJ_per_mol": -39.8}, "starts_in_the_search": 9458, "series": ["Si–Cl, with OH or OSiH₃ on the centre, in which what changes is the number of OSiH₃ groups on the centre", "Si(OSiH₃)₃–Cl with each etchant"], "structures_ang": {"the separate cluster": ["Si -2.147 -0.123 1.710", "O -0.904 -0.178 0.624", "Si 0.536 0.230 0.038", "Cl 1.531 1.336 1.479", "O 0.398 1.128 -1.287", "Si -0.341 2.349 -2.125", "O 1.414 -1.072 -0.302", "Si 2.034 -2.541 0.139", "H -3.301 0.547 1.069", "H -2.501 -1.512 2.077", "H -1.717 0.632 2.909", "H 0.199 3.647 -1.661", "H -0.042 2.149 -3.559", "H -1.802 2.292 -1.888", "H 2.637 -3.148 -1.068", "H 3.063 -2.338 1.184", "H 0.944 -3.398 0.659"], "the reactants' complex": ["Si 3.004 0.607 -0.839", "O 1.357 0.480 -1.034", "Si -0.026 1.307 -1.181", "O -0.334 2.145 0.151", "Si -1.391 2.757 1.267", "O -1.191 0.282 -1.560", "Si -2.667 -0.281 -2.035", "Cl 0.203 2.658 -2.736", "F -1.524 -0.390 1.823", "F -1.741 -2.185 0.428", "O 0.607 -2.417 -0.777", "O 2.267 -2.407 1.407", "O 1.086 -0.119 2.551", "H 3.303 1.160 0.500", "H 3.543 1.501 -1.889", "H 3.560 -0.754 -0.981", "H -1.387 4.232 1.114", "H -0.924 2.404 2.622", "H -2.755 2.242 1.014", "H -3.626 -0.181 -0.915", "H -2.518 -1.679 -2.489", "H -3.139 0.560 -3.162", "H 0.804 -1.510 -1.067", "H 1.677 -2.490 0.615", "H -0.290 -2.350 -0.363", "H 2.079 -3.191 1.943", "H 0.146 -0.199 2.282", "H 1.517 -0.918 2.177", "H -1.639 -1.261 1.134"], "saddle 1": ["Si -2.727 -0.424 -1.707", "O -1.839 0.969 -1.852", "Si -0.504 1.614 -1.201", "O 0.933 1.096 -1.735", "Si 1.804 -0.310 -1.832", "O -0.595 2.012 0.364", "Si -0.565 3.274 1.425", "Cl -0.546 3.542 -2.121", "F 2.358 1.388 2.031", "F -0.458 -0.541 -0.269", "O -0.160 -3.129 -0.093", "O 1.451 -2.915 2.110", "O 0.626 -0.291 2.061", "H -3.924 -0.180 -2.553", "H -3.191 -0.658 -0.323", "H -2.019 -1.600 -2.254", "H 2.305 -0.754 -0.516", "H 2.974 0.032 -2.681", "H 1.039 -1.380 -2.507", "H 0.649 4.097 1.221", "H -0.573 2.706 2.790", "H -1.770 4.116 1.230", "H -1.023 -3.517 0.114", "H 0.904 -3.098 1.303", "H -0.331 -2.156 -0.206", "H 2.369 -3.038 1.826", "H 1.003 -1.198 2.173", "H 0.176 -0.324 1.168", "H 1.632 0.668 2.033"], "intermediate 1": ["Si -0.709 -2.738 -0.103", "O 0.249 -1.406 -0.238", "Si 0.602 -0.116 -1.176", "O 1.723 -0.224 -2.368", "Si 3.343 0.058 -2.509", "O -0.295 1.265 -1.012", "Si 0.060 2.776 -0.424", "Cl -1.035 -0.851 -2.755", "F 1.774 0.449 -0.028", "F -2.637 -1.989 3.291", "O -1.821 0.138 2.468", "O 0.911 0.148 2.568", "O -2.881 0.658 -0.001", "H -0.443 -3.705 -1.193", "H -0.342 -3.369 1.188", "H -2.145 -2.388 -0.072", "H 3.713 -0.264 -3.907", "H 4.116 -0.808 -1.587", "H 3.661 1.480 -2.235", "H -1.079 3.644 -0.799", "H 0.196 2.759 1.050", "H 1.305 3.290 -1.041", "H 1.286 0.221 1.666", "H -2.286 -1.108 2.927", "H -2.161 0.338 1.560", "H 1.195 -0.724 2.883", "H -0.830 0.151 2.428", "H -3.373 1.493 -0.014", "H -2.099 0.818 -0.568"], "saddle 2": ["Si 3.450 0.411 -1.328", "O 1.919 0.228 -1.922", "Si 0.466 -0.292 -1.425", "O -0.100 -1.715 -1.953", "Si -0.362 -3.245 -1.388", "O -0.614 0.804 -0.879", "Si -1.055 2.375 -1.200", "Cl -0.336 0.594 -3.833", "F 0.944 -0.821 0.102", "F -1.766 -0.501 5.071", "O -1.557 0.794 3.035", "O 1.045 0.973 2.242", "O -2.569 -0.425 0.812", "H 4.262 1.030 -2.400", "H 3.433 1.292 -0.137", "H 4.021 -0.907 -0.964", "H -1.272 -3.205 -0.216", "H 0.920 -3.879 -1.000", "H -0.991 -4.013 -2.485", "H -2.272 2.431 -2.034", "H -1.364 2.960 0.128", "H 0.061 3.126 -1.811", "H 1.257 1.836 1.853", "H -1.670 0.031 4.212", "H -1.973 0.323 2.268", "H 1.065 0.352 1.488", "H -0.605 0.902 2.776", "H -1.912 -0.075 0.177", "H -2.426 -1.385 0.811"], "the products' complex": ["Si -0.840 -1.816 -0.631", "O 0.123 -1.189 -1.829", "Si 0.760 0.073 -2.587", "O 2.289 0.355 -2.180", "Si 3.534 0.193 -1.106", "O -0.165 1.386 -2.528", "Si -0.526 2.890 -1.955", "Cl 0.751 1.127 0.803", "F 0.807 -0.340 -4.147", "F -2.602 -2.929 1.604", "O -1.917 -1.139 3.080", "O 0.811 -0.986 3.079", "O -2.190 1.257 1.796", "H 0.012 -2.195 0.510", "H -1.868 -0.823 -0.268", "H -1.475 -3.021 -1.214", "H 4.726 -0.194 -1.901", "H 3.246 -0.869 -0.119", "H 3.802 1.485 -0.441", "H -1.074 3.655 -3.102", "H -1.558 2.801 -0.901", "H 0.689 3.571 -1.457", "H 0.870 -0.332 2.337", "H -2.314 -2.172 2.227", "H -2.110 -0.273 2.633", "H 1.189 -1.801 2.714", "H -0.926 -1.155 3.142", "H -2.769 1.169 1.023", "H -1.274 1.271 1.419"], "saddle 3": ["Si -2.565 -0.917 -0.410", "O -1.079 -0.305 -0.767", "Si -0.222 0.963 -1.272", "O 0.889 0.687 -2.412", "Si 2.478 0.219 -2.500", "O 0.154 2.071 -0.160", "Si -0.300 3.468 0.586", "Cl -1.688 2.013 -2.434", "F -1.646 1.015 2.347", "F 1.471 -0.229 -0.060", "O -0.072 -2.897 2.288", "O 0.953 -2.764 -0.235", "O 0.442 -0.190 2.283", "H -3.525 0.170 -0.115", "H -2.432 -1.812 0.760", "H -3.049 -1.699 -1.574", "H 3.352 1.014 -1.611", "H 2.863 0.524 -3.903", "H 2.656 -1.233 -2.297", "H 0.231 4.615 -0.191", "H 0.297 3.476 1.939", "H -1.773 3.578 0.669", "H -1.031 -3.008 2.198", "H 1.185 -1.792 -0.220", "H 0.277 -2.953 1.361", "H 1.798 -3.226 -0.339", "H 0.234 -1.149 2.401", "H 0.858 -0.145 1.368", "H -0.759 0.506 2.299"]}, "run_times": ["search by a learned potential (OrbMol-v2) plus a model of solvation (29 atoms): 633 s on 32 vCPUs (AMD EPYC).", "convergence of saddles, with the descents to their ends, by B3LYP-D4 in C-PCM water, in PySCF, 3 runs (29 atoms): 828 to 1,414 s each on 16 vCPUs (AMD EPYC, Intel Xeon).", "relaxation of the lowest candidates by B3LYP-D4 in C-PCM water, in PySCF, 3 runs (29 atoms): 556 to 661 s each on 16 vCPUs (AMD EPYC, Intel Xeon).", "vibrations by B3LYP-D4 in C-PCM water, in PySCF, 6 runs (29 atoms): 673 to 999 s each on 32 vCPUs (AMD EPYC, Intel Xeon).", "search by a learned potential (OrbMol-v2) plus a model of solvation, 3 runs (12 to 17 atoms): 192 to 333 s each on 16 vCPUs (AMD EPYC).", "relaxation of the lowest candidates by B3LYP-D4 in C-PCM water, in PySCF, 2 runs (17 atoms): 188 to 213 s each on 8 vCPUs (AMD EPYC).", "vibrations by B3LYP-D4 in C-PCM water, in PySCF, 2 runs (17 atoms): 227 to 233 s each on 16 vCPUs (AMD EPYC).", "relaxation of the lowest candidates by B3LYP-D4 in C-PCM water, in PySCF, 3 runs (2 to 12 atoms): 12 to 105 s each on 4 vCPUs (AMD EPYC).", "vibrations by B3LYP-D4 in C-PCM water, in PySCF, 3 runs (2 to 12 atoms): 7 to 189 s each on 4 vCPUs (AMD EPYC).", "search by a learned potential (OrbMol-v2) plus a model of solvation, 2 runs (2 atoms): 9 to 11 s each on 4 vCPUs (AMD EPYC).", "def2-TZVPD single points in PySCF, in four functionals in SMD water, and in ωB97M-V also in C-PCM and a vacuum, 6 runs (29 atoms): 650 to 968 s each on 8 vCPUs (AMD EPYC, Intel Xeon).", "def2-TZVPD single points in PySCF, in four functionals in SMD water, and in ωB97M-V also in C-PCM and a vacuum, 5 runs (2 to 17 atoms): 9 to 267 s each on 4 vCPUs (AMD EPYC, Intel Xeon)."]}